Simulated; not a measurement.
{"formula": "TiV2B2", "space_group": "P4/mbm", "property": "plasma frequency and Fermi velocity", "method": {"name": "r²SCAN", "program": "The DFT code and BoltzTraP2 26.3.1", "known_error": "In our tests on 28 metals, its plasma frequencies missed the measured ones by 13% in the median and were mostly too high, most of all in the magnets Fe and FeSn, at 1.7 and 2.6 times the measured."}, "notes": ["BoltzTraP2 interpolated the bands from 200 irreducible k-points. The sums over the Fermi surface are at 300 K, without spin–orbit coupling. The plasma frequency is Drude's, unscreened. All electrons are taken to have one mean free path λ, which isn't calculated. Correlations that make electrons heavier are left out."], "values": {"plasma_frequency_eV": 4.57, "rms_fermi_velocity_1e5_m_per_s": 3.55, "resistivity_times_mean_free_path_1e-16_ohm_m2": 8.72, "lowest_plasma_frequency_eV": 4.1, "highest_plasma_frequency_eV": 5.39, "resistivity_times_mean_free_path_along_best_axis_1e-16_ohm_m2": 6.08, "resistivity_times_mean_free_path_along_worst_axis_1e-16_ohm_m2": 11.1}, "structure": {"cell": {"a": 5.846, "c": 3.023}, "sites": [["Ti", "2a", 0, 0, 0], ["V", "4h", 0.1768, 0.6768, 0.5], ["B", "4g", 0.3921, 0.8921, 0]], "relaxed_in": "r²SCAN", "starting_structure": "a calculated one from the Alexandria database"}, "ground_state": {"method": "r²SCAN", "program": "dft", "energy_above_hull_meV_per_atom": 92, "magnetic_order": "none"}, "notes_on_the_results": {"notes": ["The plasma frequency is 4.10 eV in the ab plane and 5.39 along c, with a root mean square of 4.57. On their own k-mesh, these sums have 0.65 states per eV and atom at the Fermi level.", "The resistivity times λ is 11.1 × 10⁻¹⁶ Ω m² in the ab plane and 6.08 along c, with a harmonic mean of 8.72."]}, "run_times": {"this_property": ["r²SCAN single point with band energies (10 atoms, 448 k-points, bands at 90 k-points): 12 s on 4 vCPUs (AMD EPYC).", "r²SCAN single point with band energies, 2 runs (10 atoms, 448 k-points): 5 s (bands at 200 k-points) and 10 s (bands at 320 k-points) on 16 vCPUs (AMD EPYC).", "BoltzTraP2, band interpolation and Boltzmann transport, 2 runs (10 atoms, 6 bands): 3 s (200 irreducible k-points) and 4 s (90 irreducible k-points) on 4 vCPUs (AMD EPYC).", "Together these used 5.3 vCPU-minutes."]}}